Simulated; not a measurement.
{"formula": "YRu4Sn6", "space_group": "I-42m", "property": "surface energy and work function", "of": {"face": "(1 1 0)", "terminations": ["RuSn, with 2 Sn at 0.73 Å beneath it as cut", "YRu2Sn2, with RuSn at 1.69 Å beneath it as cut"]}, "method": {"name": "r²SCAN on a slab", "program": "dft", "known_error": "In our r²SCAN tests, work functions were 0.2 eV too low on average and up to 0.7 (37 faces of 16 crystals), and five elements' mean surface energies within 21% of measurement; compounds' are untested."}, "notes": ["The surface stress is rough: in our test on one face of a metal, it went from 0.8 to 1.9 N/m with the mesh and the thickness.", "The cut breaks 12.6 Ru–Sn (2.65 to 2.71 Å), 8.4 Y–Sn (3.34 to 3.75 Å), 4.2 Ru–Ru (2.83 Å), 4.2 Sn–Sn (3.24 Å) and 2.1 Y–Ru (3.25 Å) bonds per nm², for the two new faces together.", "The slab's two sides differ, so its energy and stress are their means, and any pair of numbers is in the order of the terminations.", "The slab is bare and stoichiometric. A learned potential (PET-OMat) chose its cut and starting positions, from which r²SCAN relaxed it, with its middle held. A reconstruction may have been missed, and no other thickness was tried.", "The values leave out spin–orbit coupling."], "structure": {"cell": {"a": 6.865, "c": 9.802}, "sites": [["Y", "2a", 0, 0, 0], ["Ru", "8i", 0.1743, 0.1743, 0.4227], ["Sn", "4c", 0, 0.5, 0], ["Sn", "8i", 0.1743, 0.1743, 0.7063]], "relaxed_in": "r²SCAN", "starting_structure": "a calculated one from the Materials Project", "slab": {"atoms": 33, "thickness_A": 14.6, "surface_cell": {"a": 6.9, "b": 6.9, "gamma": 90.5}}}, "values": {"mean_surface_energy_J_per_m2": 1.31, "work_function_eV": [4.43, 4.11], "mean_tensile_surface_stress_averaged_over_directions_N_per_m": 0.7, "outer_atoms_move_out_from_slab_middle_A": [{"Sn": -0.16, "Ru": -0.23}, {"Y": -0.41, "Ru": -0.02, "Sn": 0.05}]}, "ground_state": {"method": "r²SCAN", "program": "dft", "energy_above_hull_meV_per_atom": 0, "magnetic_order": "none"}, "run_times": {"this_property": ["The learned potential PET-OMat, first guess at the structure, which DFT may not use (11 atoms): 11 s on 4 vCPUs (Intel Xeon).", "The learned potential PET-OMat, screening and relaxations of candidate slabs, 3 runs (at most 112 atoms): from 55 s (1 face) to 6.8 min (12 faces) on 16 vCPUs (AMD EPYC), summing to 8.7 min.", "r²SCAN relaxation in a fixed cell, 5 runs (cell with vacuum): from 83 s (33 atoms, 36 k-points, 8 steps) to 5.0 min (44 atoms, 24 k-points, 7 steps) on 16 vCPUs (AMD EPYC), summing to 14 min.", "r²SCAN single point, 10 runs: from 42 s (33 atoms, 64 k-points, cell with vacuum) to 3.3 min (22 atoms, 480 k-points) on 16 vCPUs (AMD EPYC), summing to 18 min.", "Together these used 11 vCPU-hours.", "These runs were for 5 cuts of its faces together."]}}